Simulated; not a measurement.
{"title": "the first reaction of Br₂ near the Si–Si back bond of (*Si)SiF₃, on Si(100)-(2×1), with one F on each dimer atom (after 2 F₂)", "sort": "an etchant's first reaction at a bond", "process": "chemical etching, by neutral molecules or atoms in a vacuum, with no ions, light or solvent", "equation": "the surface + Br₂(g) → Br (on a further Si51) + Br (on a further Si56), with the surface's Si51–Si56 parted", "notation": "A star marks an atom that is bound to the rest of the solid, a dot a dangling bond, and (g) one molecule or atom in the gas.", "surface": "Si(100)-(2×1), with one F on each dimer atom. The surface had already been through (*Si)₂(*SiF)SiF + F₂(g) → (*Si)₂SiF₂ + *SiF₂. Then came (*Si)₂SiF₂ + F₂(g) → (*Si)SiF₃ + *SiF. Each earlier step gave the lowest such product that a search found, whatever its barrier.", "molecules": ["Br₂, bromine"], "method": {"slab": "The slab was cut from the bulk crystal, with 7 atomic layers and an H-capped back. The lowest 2 layers and their H are held. For this record DFT relaxed all but the 32 held atoms of the slab's 84 (Si₅₆H₁₆F₁₂), in a periodic cell of 10.87 by 10.87 Å at 90° (1.18 nm²) that is 27.5 Å high. The cell's sides and the held atoms' places were set beforehand, with our DFT code, another plane-wave PAW code.", "dft": "Plane-wave PAW DFT in VASP 6.6.1, with a cutoff of 500 eV, a 2×2 mesh of k-points shifted from Γ by 0.5 and 0.5 of a step, Gaussian smearing of 0.01 eV and a dipole correction. Each gas is one molecule in a box, at the same cutoff. The PAW datasets are VASP's Br_GW, F_GW_new, H_GW and Si, whose projectors are applied in real space on slabs. Structures were converged on r²SCAN+rVV10's own forces, to 0.03 eV/Å unless a doubt says otherwise, by our optimiser, in which a learned potential only chooses the next point. Each energy is then a single point from a fresh start, with its total moment held at a whole number. Where a closed shell on a slab had orbitals that polarise easily, or a narrow gap, a start with opposed moments was tried too, and a triplet if that won, if the gap was narrow or, in r²SCAN+rVV10, if one atom had filled and empty levels close together. A molecule with a small gap was tried at other total moments. Other methods began from r²SCAN+rVV10's moments, and on a slab kept an open shell's total. The lowest state is given, and that search can miss a lower one. The values in HSE06-D3(BJ), rev-vdW-DF2 and RPBE are such single points on r²SCAN+rVV10's structures, and not those methods' own minima or saddles. RPBE has no dispersion term, so can put a state that dispersion binds, as it does a large adsorbed molecule, far too high. Short launches in RPBE start each run, seed its spins, and print the charges of r²SCAN+rVV10's orbitals, which they then hold still. Their energies and forces, of which VASP can warn, aren't used. HSE06's exact exchange is on VASP's coarser grid (PRECFOCK = Fast), which by an estimate puts about 1% of such cases off by 0.02 to 0.05 eV, or over 10% of a small value.", "search": "Paths were searched with the potential PET-MAD (PET-MAD-S 1.6, learned from r²SCAN without spin), with D3(BJ) added. From 3 choices of reacting atoms it relaxed 96 poses with the bonds half made, tried to climb from 19 of them to saddles, and drove the bonds from 10 other starts, and found 13 paths, repeats included. The choices were of these sorts: end on; side on. 5 of the lowest paths were then tried in DFT. Each saddle has a negative curvature in DFT, and was followed down on both sides. A lower path, or another reaction altogether, may exist. Any barrier between the gas and the path's start wasn't searched for in DFT. Beside those counts, a second search from 40 new starts, with another learned potential, offered DFT two further paths. Paths that begin after some other reaction were refused. That was so for 5 of the first search's tries, so another reaction may come first. ", "zero_point_terms": "They are harmonic, from the vibrations of 18 atoms at and around the reacting bonds, with all the others held. DFT's are from central differences of 0.03 Å, which soften the turning of an X–H, so that a free H₂'s or HF's reads up to about 200i cm⁻¹. "}, "known_errors": ["Where 17 saddles from the same search were set against experiments, mostly for small molecules on silicon and metals, r²SCAN+rVV10's energy from the gas was off by 0.38 eV on average (70% of their mean size), and too low in 16. Against seven measured activation energies of eliminations from silanes, halodisilanes and germanes in the gas, r²SCAN+rVV10 with zero-point terms was off by 0.18 eV on average (8%), and missed our mark on the changes between like reactions (0.28 eV off, or about 100% of their mean size). On those molecules ωB97M-V (7%) and CCSD(T) (5%) met our marks. The highest step of one atom's removal didn't predict the measured activation energies of eight whole etches of Si and SiO₂, and missed our mark. Three of those, all by halogens or their atoms, had a stage for which no path to a stable product was found, and the other five were off by 0.8 eV on average (about 80%). These checks, and any counts of repeated searches, are from calculations in our DFT code, another code. The quickest 26 of 28 steps that were searched afresh in both codes had the same sort of outcome, though in one a search found only a part of the path. Their r²SCAN+rVV10 barriers and other energies differed by a mean 0.018 eV (under 2%), and by at most 0.05 eV but for two reaction energies (0.13 and 0.28 eV), whose searches probably found different products. The other 2 weren't compared.", "In a random 44 steps with a whole barrier, a harder search from another seed moved that by a mean 0.04 eV (3%), and lowered no highest saddle by over 0.05 eV, but in two it found only a barrier 0.3 or 0.5 eV (5 or 48%) higher. Of eight with a partial or stray path, it lowered one by 1.05 eV (75% of those barriers' mean). Of 11 with no barrier, it gave a saddle in one. ", "Energies are electronic ones, extrapolated to no smearing, with no zero-point, thermal or entropy terms and no spin–orbit coupling. They hold for this slab and coverage, and the slab's size wasn't varied for this case.", "A surface that earlier steps prepared may not be in its lowest form. ", "Only this bond was searched, so the etchant may react more easily at another. "], "doubts": ["Some of these results are doubtful; see the notes after them."], "reacting_bonds": {"mechanism_searched": "A search for the cleavage of just this bond found no path from the whole etchant and surface. So this one asked only for one Br–Br bond's parting beside it, and the equation tells what followed.", "bonds_to_break": ["Br85–Br86"], "other_pairs_that_may_bond_or_part": ["Si41–Si49", "Si49–Br85", "Si51–Br86", "Si56–Br86"]}, "outcome": "One saddle was found on the path. ", "values": [{"quantity": "barrier", "definition": "The energy of the saddle less that of the adsorbed complex. The path itself starts 0.03 eV above the latter, and no barrier between those two was calculated.", "eV": {"r²SCAN+rVV10": 0.45, "HSE06-D3(BJ)": 0.56, "rev-vdW-DF2": 0.36, "RPBE": 0.59}, "agreement": "The slab's 3 methods with dispersion span 0.20 eV, or 44% of r²SCAN+rVV10's value.", "zero_point_term_to_add_eV": {"r²SCAN+rVV10": -0.01}}, {"quantity": "saddle's energy from the gas", "definition": "The energy of the saddle less that of the reactants apart. It's negative where the saddle lies below the gas's level.", "eV": {"r²SCAN+rVV10": 0.18, "HSE06-D3(BJ)": 0.29, "rev-vdW-DF2": 0.12, "RPBE": 0.79}, "agreement": "The slab's 3 methods with dispersion agree on the sign, and span 0.17 eV, or 94% of r²SCAN+rVV10's value. RPBE, without dispersion, has the same sign as r²SCAN+rVV10.", "zero_point_term_to_add_eV": {"r²SCAN+rVV10": 0.0}}, {"quantity": "reverse barrier", "definition": "The energy of the saddle less that of the path's end.", "eV": {"r²SCAN+rVV10": 2.99, "HSE06-D3(BJ)": 2.99, "rev-vdW-DF2": 2.59, "RPBE": 2.14}, "agreement": "The slab's 3 methods with dispersion span 0.40 eV, or 13% of r²SCAN+rVV10's value.", "zero_point_term_to_add_eV": {"r²SCAN+rVV10": -0.04}}, {"quantity": "largest rise", "definition": "Each method's own largest rise from one state to a later one, between the reactants and the products, among the states that it calculated. In r²SCAN+rVV10 it's from the adsorbed complex to the saddle.", "eV": {"r²SCAN+rVV10": 0.45, "HSE06-D3(BJ)": 0.56, "rev-vdW-DF2": 0.36, "RPBE": 0.79}, "agreement": "The slab's 3 methods with dispersion span 0.20 eV, or 44% of r²SCAN+rVV10's value.", "zero_point_term_to_add_eV": {"r²SCAN+rVV10": -0.01}}, {"quantity": "adsorption energy", "definition": "The energy of the adsorbed complex less that of the reactants apart. It's negative where the gas binds, before it reacts. Only places near the reacting sites were searched.", "eV": {"r²SCAN+rVV10": -0.27, "HSE06-D3(BJ)": -0.27, "rev-vdW-DF2": -0.24, "RPBE": 0.21}, "agreement": "The slab's 3 methods with dispersion agree on the sign, and span 0.03 eV, or 11% of r²SCAN+rVV10's value. RPBE, without dispersion, has the opposite sign to r²SCAN+rVV10.", "zero_point_term_to_add_eV": {"r²SCAN+rVV10": 0.01}}, {"quantity": "reaction energy", "definition": "The energy of the path's end less that of the reactants apart. It's negative where the step releases energy. The product is the minimum in which this path ends, and may not be the lowest.", "eV": {"r²SCAN+rVV10": -2.81, "HSE06-D3(BJ)": -2.7, "rev-vdW-DF2": -2.47, "RPBE": -1.35}, "agreement": "The slab's 3 methods with dispersion agree on the sign, and span 0.34 eV, or 12% of r²SCAN+rVV10's value. RPBE, without dispersion, has the same sign as r²SCAN+rVV10.", "zero_point_term_to_add_eV": {"r²SCAN+rVV10": 0.04}}], "rate_constants": {"about": "log₁₀ of rates in s⁻¹ over one saddle at one site, by harmonic transition-state theory. Each takes its method's energies, and r²SCAN+rVV10's quantum vibrations of the atoms that the zero-point terms cover, with those under 50 cm⁻¹ raised to that. The spread is that of the methods with dispersion. It isn't the whole error, since tunnelling, other paths, anharmonic motion and the other atoms' entropy are left out. None is given where a barrier is too low for the theory, or from a molecule that the method binds by under 3kT. They haven't been checked against measurements, and aren't rates of growth or etching.", "tables": [{"of": "From the gas over the saddle. It's for a free site and an ideal gas at 1 Torr, and holds while adsorbed molecules mostly desorb again. None is given where they would mostly fill the site.", "rates": [{"celsius": 25, "log10_per_second": {"r²SCAN+rVV10": -1.6, "HSE06-D3(BJ)": -3.5, "rev-vdW-DF2": -0.6, "RPBE": -12.0}, "spread_in_decades": 2.9}, {"celsius": 250, "log10_per_second": {"r²SCAN+rVV10": 0.0, "HSE06-D3(BJ)": -1.1, "rev-vdW-DF2": 0.5, "RPBE": -6.0}, "spread_in_decades": 1.6}, {"celsius": 600, "log10_per_second": {"r²SCAN+rVV10": 1.0, "HSE06-D3(BJ)": 0.3, "rev-vdW-DF2": 1.3, "RPBE": -2.6}, "spread_in_decades": 1.0}]}, {"of": "From the adsorbed complex over the saddle. The molecule can desorb instead, so this doesn't rank gases by how readily they react.", "rates": [{"celsius": 25, "log10_per_second": {"r²SCAN+rVV10": 4.8, "HSE06-D3(BJ)": 2.9, "rev-vdW-DF2": 6.4, "RPBE": null}, "spread_in_decades": 3.5}, {"celsius": 250, "log10_per_second": {"r²SCAN+rVV10": 8.0, "HSE06-D3(BJ)": 6.9, "rev-vdW-DF2": 8.9, "RPBE": null}, "spread_in_decades": 2.0}, {"celsius": 600, "log10_per_second": {"r²SCAN+rVV10": 9.7, "HSE06-D3(BJ)": 9.1, "rev-vdW-DF2": 10.2, "RPBE": null}, "spread_in_decades": 1.1}]}, {"of": "Backwards from the path's end over the saddle.", "rates": [{"celsius": 25, "log10_per_second": {"r²SCAN+rVV10": -37.0, "HSE06-D3(BJ)": -37.0, "rev-vdW-DF2": -30.3, "RPBE": -22.7}, "spread_in_decades": 6.7}, {"celsius": 250, "log10_per_second": {"r²SCAN+rVV10": -15.4, "HSE06-D3(BJ)": -15.4, "rev-vdW-DF2": -11.6, "RPBE": -7.2}, "spread_in_decades": 3.8}, {"celsius": 600, "log10_per_second": {"r²SCAN+rVV10": -3.9, "HSE06-D3(BJ)": -3.9, "rev-vdW-DF2": -1.6, "RPBE": 1.0}, "spread_in_decades": 2.3}]}]}, "states": {"about": "All of these are r²SCAN+rVV10's, unless a key names another method. An atom's number is its place in the cell, and a bonded neighbour is any atom within about 1.3 times the sum of the covalent radii, which at a saddle can be a mere contact. Energies count from the surface before the step, with any arriving gas far away. An imaginary wavenumber is from DFT's curvature along a direction that the optimiser's model gave, so its size is roughly a lower limit. A slab's gap and edges are those of the whole thin slab at its k-points, surface states and underside included, so they aren't the material's own. Those points omit Γ, so they can overstate even the slab's gap, and serve only to compare states. Where a molecule has no bound empty level, its LUMO is a state of its box. The dipole is the whole cell's, and is positive where its positive end is on top. Bader's charges are left out where their basins were doubtful, and on a slab with covalent bonds between like atoms, where their signs can mislead. Hirshfeld's are on another scale, and are usually several times smaller. ", "in_order": [{"state": "the surface before the step", "is": "a minimum", "lengths_Å": {"Si41–Si49": 2.33}, "bonded_neighbours_Å": {"Si41": "Si49 2.33, Si50 2.35, Si34 2.36, Si37 2.37", "Si49": "F81 1.57, F73 1.59, F83 1.60, Si41 2.33", "Si51": "F75 1.60, Si46 2.35, Si43 2.36, Si56 2.42", "Si56": "F80 1.60, Si48 2.33, Si47 2.33, Si51 2.42"}, "hirshfeld_charges_e": {"Si41": -0.01, "Si49": 0.46, "Si51": 0.2, "Si56": 0.19}, "gap_eV": {"r²SCAN+rVV10": 1.63, "HSE06-D3(BJ)": 2.08}, "band_edges_from_the_vacuum_eV": {"r²SCAN+rVV10": {"highest_filled": -6.89, "lowest_empty": -5.26}, "HSE06-D3(BJ)": {"highest_filled": -7.27, "lowest_empty": -5.18}}, "dipole_e_Å": -1.07}, {"state": "the arriving gas", "is": "a molecule of Br₂", "lengths_Å": {"Br85–Br86": 2.29}, "bonded_neighbours_Å": {"Br85": "Br86 2.29", "Br86": "Br85 2.29"}, "hirshfeld_charges_e": {"Br85": 0.0, "Br86": 0.0}, "homo_lumo_gap_eV": {"r²SCAN+rVV10": 2.64, "HSE06-D3(BJ)": 3.7}}, {"state": "the adsorbed complex", "is": "a minimum off the path, the lowest that was found with the gas whole, which may lie at another site", "energy_eV": -0.27, "lengths_Å": {"Br85–Br86": 2.29, "Br85–F82": 2.96, "Br85–F81": 3.21}, "bonded_neighbours_Å": {"F81": "Si49 1.57", "F82": "Si52 1.59", "Br85": "Br86 2.29", "Br86": "Br85 2.29"}, "hirshfeld_charges_e": {"F81": -0.17, "F82": -0.17, "Br85": 0.04, "Br86": 0.02}, "gap_eV": {"r²SCAN+rVV10": 1.62, "HSE06-D3(BJ)": 2.08}, "dipole_e_Å": -1.01}, {"state": "the path's start", "is": "a minimum", "energy_eV": -0.24, "lengths_Å": {"Br85–Br86": 2.29, "Si41–Si49": 2.33, "Si49–Br85": 4.12, "Si51–Br86": 4.46, "Si56–Br86": 4.15}}, {"state": "the saddle", "is": "a saddle", "energy_eV": 0.18, "lengths_Å": {"Br85–Br86": 2.38, "Si41–Si49": 2.33, "Si49–Br85": 4.47, "Si51–Br86": 3.01, "Si56–Br86": 2.61}, "bonded_neighbours_Å": {"Si41": "Si49 2.33, Si50 2.35, Si34 2.36, Si37 2.37", "Si49": "F81 1.57, F73 1.58, F83 1.60, Si41 2.33", "Si51": "F75 1.60, Si46 2.37, Si43 2.37, Si56 2.63", "Si56": "F80 1.62, Si48 2.33, Si47 2.37, Si51 2.63, Br86 2.61", "Br85": "Br86 2.38", "Br86": "Br85 2.38, Si56 2.61"}, "hirshfeld_charges_e": {"Si41": -0.01, "Si49": 0.45, "Si51": 0.2, "Si56": 0.16, "Br85": -0.02, "Br86": 0.1}, "gap_eV": {"r²SCAN+rVV10": 1.19, "HSE06-D3(BJ)": 1.72}, "dipole_e_Å": -0.98}, {"state": "the path's end", "is": "a minimum", "energy_eV": -2.81, "lengths_Å": {"Br85–Br86": 3.42, "Si41–Si49": 2.36, "Si49–Br85": 4.97, "Si51–Br86": 2.18, "Si56–Br86": 4.28}, "bonded_neighbours_Å": {"Si41": "Si50 2.35, Si49 2.36, Si34 2.36, Si37 2.37", "Si49": "F81 1.57, F73 1.59, F83 1.60, Si41 2.36", "Si51": "F75 1.62, Br86 2.18, Si43 2.33, Si46 2.35", "Si56": "F80 1.62, Br85 2.19, Si47 2.34, Si48 2.35", "Br85": "Si56 2.19", "Br86": "Si51 2.18"}, "hirshfeld_charges_e": {"Si41": -0.01, "Si49": 0.46, "Si51": 0.23, "Si56": 0.23, "Br85": -0.02, "Br86": -0.02}, "gap_eV": {"r²SCAN+rVV10": 1.65, "HSE06-D3(BJ)": 2.11}, "dipole_e_Å": -0.85, "other_bonds_since_the_reactants": "Si56–Br85 formed, and Si51–Si56 parted"}]}, "structures": {"about": "Positions in Å of the reacting groups and the atoms that hold them, with the vacuum along +z. The minima and saddles are r²SCAN+rVV10's. The slab is periodic in its plane, so two bonded atoms may be printed a cell apart.", "the path's start": "Si34 2.75 8.24 12.43; Si37 5.34 5.39 12.37; Si41 4.18 6.92 13.77; Si43 3.99 1.38 13.71; Si46 1.30 9.59 13.73; Si47 -1.31 1.31 13.67; Si48 1.40 3.89 13.68; Si49 2.87 6.71 15.68; Si50 6.06 7.75 14.92; Si51 2.19 0.51 14.97; Si56 0.44 2.18 14.94; F73 2.82 8.22 16.19; F75 2.60 0.17 16.48; F80 -0.09 2.58 16.40; F81 3.45 5.84 16.85; F83 1.33 6.38 15.48; Br85 0.70 4.86 18.66; Br86 2.26 3.19 18.53", "the saddle": "Si34 2.75 8.25 12.45; Si37 5.33 5.40 12.38; Si41 4.17 6.92 13.78; Si43 3.99 1.40 13.74; Si46 1.28 9.62 13.71; Si47 -1.26 1.29 13.65; Si48 1.39 3.89 13.67; Si49 2.87 6.64 15.69; Si50 6.05 7.75 14.93; Si51 2.21 0.49 15.01; Si56 0.33 2.33 15.05; F73 2.80 8.12 16.24; F75 2.72 -0.14 16.39; F80 -0.78 2.91 16.08; F81 3.46 5.73 16.82; F83 1.32 6.28 15.50; Br85 1.88 3.93 19.10; Br86 1.92 2.63 17.10", "the path's end": "Si34 2.73 8.19 12.42; Si37 5.30 5.40 12.38; Si41 4.12 6.88 13.80; Si43 4.08 1.41 13.66; Si46 1.31 9.55 13.75; Si47 -1.37 1.30 13.73; Si48 1.39 3.89 13.68; Si49 2.80 6.54 15.72; Si50 6.02 7.73 14.90; Si51 2.97 -0.16 14.97; Si56 -0.28 2.93 15.02; F73 2.67 7.97 16.38; F75 4.19 -1.20 15.13; F80 -1.40 4.10 15.01; F81 3.37 5.60 16.85; F83 1.25 6.17 15.48; Br85 -0.01 2.70 17.18; Br86 2.52 0.40 17.03"}, "notes_on_the_results": {"doubts": ["By the path's end, Si51–Si56 parted too. The search didn't ask for that, and the energies include it."]}, "run_times": ["search for the lowest product with the learned potential PET-MAD and D3(BJ), 3 runs (82 to 86 atoms): 135 to 257 s each on 16 vCPUs (AMD EPYC, Intel Xeon).", "relaxations with the learned potential PET-MAD and D3(BJ) (84 atoms): 227 s on 8 vCPUs (AMD EPYC).", "search for the step's paths with the learned potential PET-MAD and D3(BJ), 2 runs (86 atoms): 905 to 4,557 s each on 16 vCPUs (AMD EPYC, Intel Xeon).", "starts for a second search with the learned potential PET-MAD and D3(BJ), 2 runs (86 atoms): 256 to 517 s each on 8 vCPUs (AMD EPYC).", "searches for saddles and their ends with a learned potential, and not DFT, 2 runs (86 atoms): 76 to 198 s each on one shared H100.", "single points on a second search's paths with the learned potential PET-MAD and D3(BJ), 2 runs (86 atoms): 41 to 83 s each on 4 vCPUs (AMD EPYC).", "first guesses at the step's saddles with the learned potential PET-MAD and D3(BJ) (86 atoms): 266 s on 16 vCPUs (Intel Xeon).", "relaxations with a learned potential, and not DFT (81 atoms): 26 s on one shared H100.", "checks of the proposed structures with the learned potential PET-MAD and D3(BJ) (86 atoms): 27 s on 8 vCPUs (AMD EPYC).", "single points of a molecule or a capped cluster in HSE06-D3(BJ), ωB97M-V, r²SCAN+rVV10, in a triple-zeta basis, in PySCF (29 atoms): 697 s on 16 vCPUs (Intel Xeon).", "single points of a molecule or a capped cluster in HSE06-D3(BJ), ωB97M-V, r²SCAN+rVV10, in a triple-zeta basis, in PySCF (2 atoms): 13 s on 8 vCPUs (Intel Xeon).", "single points of a molecule or a capped cluster in HSE06-D3(BJ), ωB97M-V, r²SCAN+rVV10, in a triple-zeta basis, in PySCF, 3 runs (31 atoms): 356 to 435 s each on 32 vCPUs (AMD EPYC).", "search for open lines to the bond with the learned potential PET-MAD and D3(BJ) (86 atoms): 921 s on 16 vCPUs (AMD EPYC)."]}